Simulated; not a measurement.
{"formula": "LaCuOSe", "space_group": "P4/nmm", "property": "relaxed structure and ground state", "method": {"name": "PBEsol", "program": "VASP 6.6.1", "in_general": "The crystal is relaxed with density functional theory in VASP, a plane-wave PAW code, using PBEsol, a GGA functional, with spin. DFT starts from a learned potential's guess (PET-MAD or PET-OMat) where that lies near the starting structure, and from the starting structure too where the guess goes far. A few collinear magnetic orders are tried wherever a moment survives, and the relaxation keeps the starting symmetry unless such an order lowers it. All this is at 0 K, for perfectly ordered crystals, without zero-point energy, spin–orbit coupling, a Hubbard U or long-range dispersion forces. VASP gives the energies, forces and stresses, and our own optimiser moves the atoms and the cell, with the stress corrected for the finite cutoff."}, "values": {"volume_Å3_per_atom": 17.42, "density_g_per_cm3": 7.09, "formation_energy_eV_per_atom": -2.053, "band_gap_eV": 1.43, "least_direct_gap_eV": 1.43, "magnetic_order": "none"}, "structure": {"origin_choice": 2, "cell": {"a": 4.017, "c": 8.64}, "sites": [["La", "2c", 0.25, 0.25, 0.3575], ["Cu", "2a", 0.75, 0.25, 0], ["O", "2b", 0.75, 0.25, 0.5], ["Se", "2c", 0.25, 0.25, 0.8311]], "relaxed_in": "PBEsol", "starting_structure": "a measured one from the Crystallography Open Database", "before_relaxation": {"space_group": "P4/nmm", "origin_choice": 2, "cell": {"a": 4.067, "c": 8.798}, "sites": [["La", "2c", 0.25, 0.25, 0.3602], ["Cu", "2a", 0.75, 0.25, 0], ["O", "2b", 0.75, 0.25, 0.5], ["Se", "2c", 0.25, 0.25, 0.8302]]}}, "measured": ["Measured at an unlisted temperature: a = 4.067 Å and c = 8.798 Å (Ueda and Hosono, Thin Solid Films 411, 115, 2002; COD 1532344). The relaxed volume is 4.2% smaller. In the measured cell, the relaxed fractional coordinates put every atom within 0.03 Å of its measured place."], "notes_on_the_results": {"notes": ["Relaxed LaCuOSe: space group P4/nmm, 8 atoms in the primitive cell, 17.42 Å³ per atom, 7.09 g/cm³", "Neighbours: La has 4 O at 2.36 Å and 4 Se at 3.27 Å [1 more Se at 4.09 Å]. Cu has 4 Se at 2.48 Å and 4 Cu at 2.84 Å [CuSe₄ tetrahedron]. O has 4 La at 2.36 Å. Se has 4 Cu at 2.48 Å and 4 La at 3.27 Å. The shortest La–Cu distance is 3.68 Å and La–La 3.76 Å.", "Formation energy: −2.053 eV per atom, from double hcp La (space group P6_3/mmc), fcc Cu (space group Fm-3m), O₂ molecules and trigonal Se (space group P3_121).", "Magnetism: no moments survive from a start with parallel spins.", "Band gap (PBEsol): 1.43 eV, direct, at Γ."]}, "run_times": {"this_calculation": ["VASP, PBEsol single point, 2 runs (8 atoms): 50 s (32 k-points, spin-polarised, light settings) and 53 s (144 k-points) on 16 vCPUs (AMD EPYC).", "The learned potential PET-OMat, finite-difference Hessian to precondition DFT's relaxation (8 atoms): 22 s on 4 vCPUs (AMD EPYC).", "VASP, PBEsol relaxation (8 atoms, 32 k-points, 3 steps): 71 s on 16 vCPUs (AMD EPYC).", "VASP, PBEsol single point with band energies (8 atoms, 64 k-points, bands at 66 k-points): 59 s on 16 vCPUs (AMD EPYC).", "Together these used 64 vCPU-minutes."]}}